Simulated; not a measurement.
{"formula": "MoS2", "space_group": "R3m", "property": "point defect", "of": {"defect": "interstitial H"}, "method": {"name": "HSE06 supercell at one k-point, with the atoms relaxed from where r²SCAN+rVV10 left them after a search in PBEsol, and corrected for its size, with r²SCAN+rVV10's changes of energy in a larger supercell of 96 atoms", "program": "VASP 6.6.1, with our DFT code for the band gap and the permittivities, our DFT code for the step to the valence-band top and the gap's change on relaxing, and pydefect 0.10.1 for the correction", "known_error": "This sort of defect wasn't checked systematically, but donors' levels deeper than 0.1 eV were 0.3 eV from measured ones on average, and anion vacancies' 0.5 eV; those tests had no larger supercell and no relaxation in the hybrid. Any check of this hybrid's levels against measurement, here or in the notes, used r²SCAN's step from the supercell's highest filled level to the valence-band top. None was repeated with the hybrid's own step, which is used here. That step is calculated in our DFT code, and is taken to be the same in VASP."}, "notes": ["Charges from +1 to −1 were calculated, in a supercell of 48 atoms whose images lie 9.6 Å apart. There, at one mean-value k-point, away from Γ, VASP relaxed 21 defect structures with PBEsol, and then, with r²SCAN+rVV10, the best at each charge that the defect held. A relaxation stops, often at its first step in the second functional, once it is predicted to gain under 4 meV more in the first or 8 meV in the second, and that gain is counted. One that runs out of steps may have up to 50 meV left. The size correction (after Kumagai and Oba) uses a static permittivity of 5.9 to 15.0 by axis.", "Only its likeliest places were calculated, so a lower one may have been missed. Only the nearest neighbours are listed, so longer bonds may be left out."], "caution": "Some of these results are doubtful; see the notes after them.", "values": {"host_band_gap_eV": 1.28, "stable_charges": [1, 0, -1], "transition_levels": [{"charges": "+1/0", "above_valence_band_eV": 0.92, "below_conduction_band_eV": 0.36}, {"charges": "0/-1", "above_valence_band_eV": 1.14, "below_conduction_band_eV": 0.15}], "capture_of_a_carrier": {"charge_before": 0, "captures": "hole", "zero_phonon_line_eV": 0.92, "relaxation_energy_eV": null, "mean_phonon_energy_meV": null, "huang_rhys_factor": null, "classical_barrier_to_nonradiative_capture_eV": null, "emission_peak_if_radiative_eV": null, "emission_width_at_300_K_eV": null}}, "structure": {"cell": {"a": 3.175, "c": 18.582}, "sites": [["Mo", "3a", 0, 0, 0], ["S", "3a", 0, 0, 0.2497], ["S", "3a", 0, 0, 0.417]], "relaxed_in": "r²SCAN+rVV10", "starting_structure": "a measured one from the Crystallography Open Database"}, "ground_state": {"method": "r²SCAN+rVV10", "program": "our DFT code", "energy_above_hull_meV_per_atom": 0, "magnetic_order": "none"}, "notes_on_the_results": {"notes": ["VASP then relaxed the perfect cell and three of the defect's structures in HSE06, on the same lattice but without dispersion forces. The perfect cell's atoms moved by up to 0.02 Å, which gained 0.16 eV, and the defect's structures were given the same moves beforehand. The valence-band top is the perfect cell's highest level, moved by HSE06's own step from its k-point to the true top. The gap of 1.28 eV is HSE06's by our DFT code on r²SCAN's structure, less the 0.14 eV by which relaxing narrowed it in the crystal's own cell. The step from the perfect cell's highest filled level to the valence-band top is 0.59 eV, by two HSE06 runs in our DFT code: the relaxed perfect supercell at its one k-point, and the crystal's own cell on a k-mesh, with its atoms given that part of the supercell's moves which keeps the crystal's symmetry. Having only one k-point shifts that level, usually downwards through the exact exchange, and counting the step from it cancels that error.", "With r²SCAN+rVV10, VASP also relaxed the states that are stable or nearly so in a larger supercell, of 96 atoms whose images lie 12.7 Å apart, and corrected them likewise. That changed their energies by +0.02 eV at +1, +0.03 eV at 0 and +0.09 eV at −1. HSE06 wasn't run in that cell, and its energies at those charges are given the same changes.", "As the Fermi level rises through the gap, the defect's charge goes from +1 to 0, then −1. (+1/0) lies 0.92 eV above the valence-band top and 0.36 eV below the conduction-band bottom. (0/−1) lies 1.14 eV above the valence-band top and 0.15 eV below the conduction-band bottom.", "Counting from the valence-band top, the study from r²SCAN+rVV10's energies, in HSE06's gap of 1.42 eV on r²SCAN's structure, has (+1/0) at 0.94 eV; (0/−1) at 1.14 eV.", "At a charge of +1, it has 1 S at 1.36 Å. At a charge of 0, with one unpaired electron and 67% of the atoms' spin on one Mo, it has 1 S at 1.38 Å. At a charge of −1, it has 1 S at 1.40 Å.", "The defect's own relaxation in HSE06 gained 0.02 eV at +1, 0.02 eV at 0 and 0.03 eV at −1.", "From H₂ gas at 1000 K and 1 bar, whatever else that would form, H⁺ costs 1.40 eV with the Fermi level at the valence-band top.", "At a charge of 0 the defect can capture a hole from the valence-band top, which frees 0.92 eV. The energy that the atoms then give to phonons is too sensitive to the small forces that were left on the initial structure, so it isn't given, and nor is what follows from it. Any error in HSE06's gap passes into these energies. In our one test, HSE06 put the emission of C in GaN 0.6 eV too low.", "The charge 0 is stable by only 0.11 eV, which is within this method's error, so it may not be stable at all.", "The remaining notes are on the crystal's structure and ground state.", "At its size, the gap in r²SCAN+rVV10 is typically 20 to 40% too narrow, by our tests, and can be under half the real one."]}, "run_times": {"this_property": ["Our DFT code, r²SCAN single point, 2 runs (3 atoms): 2 s (196 k-points) and 3 s (722 k-points) on 4 vCPUs (AMD EPYC).", "Our DFT code, r²SCAN single point with band energies, 3 runs (3 atoms): from 6 s (196 k-points, bands at 38 k-points) to 9 s (196 k-points, bands at 151 k-points) on 4 vCPUs (AMD EPYC), summing to 23 s.", "Our DFT code, HSE06 single point with band energies (3 atoms, 432 k-points, bands at 2 k-points): 18 s on 16 vCPUs (AMD EPYC).", "Our DFT code, r²SCAN DFPT Γ-point phonons, permittivity and Born charges with their ground state (3 atoms, 338 k-points, further k-points of its own for the field's response): 28 s on 4 vCPUs (AMD EPYC).", "pydefect, finite-size charge corrections, 27 runs: 2 to 3 s each on 4 vCPUs, summing to 59 s.", "Our DFT code, HSE06 single point of the perfect supercell for the step to the valence-band top (48 atoms, 1 k-point): 14 s on 16 vCPUs (Intel Xeon).", "Our DFT code, HSE06 single point with band edges, on the relaxed atoms, for the step to the valence-band top (3 atoms, 324 k-points): 12 s on 16 vCPUs (Intel Xeon).", "Our DFT code, HSE06 single point with band edges for the step to the valence-band top (3 atoms, 324 k-points): 8 s on 16 vCPUs (Intel Xeon).", "Its runs, timed or not, include those on the perfect crystal, and the semilocal search for the defect's structures."]}}